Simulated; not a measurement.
{"material": "Sr₀.₅Pb₀.₅ZrO₃/BaSn₀.₅Ti₀.₅O₃ on PbZrO₃(001)", "family": "junctions of perovskite oxides", "design": {"substrate": "PbZrO3", "face": "001", "first": "Sr0.5Pb0.5ZrO3", "second": "BaSn0.5Ti0.5O3"}, "junction": "Sr₀.₅Pb₀.₅ZrO₃/BaSn₀.₅Ti₀.₅O₃ on PbZrO₃(001)", "structure": "perovskite", "substrate": "PbZrO₃", "face": "(001)", "method": {"program": "dft", "version": "0.2.0 for most permittivities and relaxations of superlattices", "settings": "PAW at 520 eV. Each layer is relaxed in r²SCAN as a strained bulk crystal. Its band edges are those of a dielectric-dependent hybrid, which is PBE0 with its share of exact exchange set once to the inverse of the layer's electronic permittivity in r²SCAN. r²SCAN adds the shifts from a finer k-mesh and from spin–orbit coupling. The potentials at the atoms of an r²SCAN superlattice line up the two layers, whose middles are held while the interfaces relax, and the barriers are the mean of its two interfaces'."}, "check_against_measurements": {"summary": "The barrier for holes was compared with five measured junctions (Schafranek et al., 2011; Treske et al., 2015; Baniecki et al., 2017; Kim et al., 2019; Hoffmann et al., 2026), which are too few for a verdict. Two of the five are photoemission values that their authors think 0.3 and 0.4 eV too small, and two more junctions were left out since laboratories disagree. Its mean error was 0.58 eV in a value, more than the measured values' mean size of 0.34 eV, and 0.43 eV in a change between two junctions, which beats predicting no change (0.73 eV) only through one of the five. Two barriers calculated as 1.1 eV were measured as 0.16 and 0.30 eV, and one calculated as −0.54 eV as 0.15 eV. HSE06, which hadn't been chosen beforehand, did better on the same five, with 0.37 eV in a value and 0.16 eV in a change. The barrier for electrons did worse than predicting no change, with a mean error of 1.2 eV on six junctions, whose values were derived from valence offsets and gaps, or from tunnelling fits that their authors call underestimates (Kim et al., 2017 and 2019; Cho et al., 2021). Alloys and the gaps are unchecked.", "properties": {"barrier for holes": {"bar": "missed, with too few cases, an error in a change of 0.43 eV, against a bar of 0.35 and 0.73 for predicting no change, and an error in a value of 0.58 eV, against a bar of 0.17", "least_change_taken_as_resolved": "0.75 eV"}}, "failed": {"barrier for electrons": "an error in a change of 0.83 eV, against a bar of 0.13 and 0.27 for predicting no change"}}, "warnings": "An alloy is one small ordered cell, the interfaces are undoped, and the atoms don't vibrate. Whether a layer could be grown, or would relax its strain, separate or take another structure, is untested. Each bulk layer keeps a centre of inversion, so a ferroelectric is calculated unpolarised. The superlattice's free planes can polarise. In five junctions with a titanate, barring their moves in the plane changed the r²SCAN line-up by up to 0.05 eV. Relaxed in the DFT code's r²SCAN, eleven alloys' lattice constants lay from 0.1% below to 0.8% above the interpolated ones, so an alloy's strains can be out by that much. Two B cations in equal amounts are in rock-salt order, whose gap may be far from a random alloy's. The layers share an AO plane at one interface and a BO₂ plane at the other, and the barriers are the mean of the two. Those planes leave no charge even where the cations' valences differ, so any electron gas is left out.", "definitions": "The barrier for electrons is the second layer's conduction edge less the first's, and that for holes is the first's valence edge less the second's. Of the four methods, the last is the result, and the only one that the check against measurements speaks of. The substrate only sets the lattice in the plane. Strain is positive under tension, against a lattice that in an alloy is interpolated linearly between calculated ones.", "barriers_from_the_first_layer_into_the_second_eV": {"r²SCAN": {"electrons": -0.76, "holes": 0.514}, "HSE06": {"electrons": -0.799, "holes": 0.835}, "dielectric-dependent hybrid": {"electrons": -0.78, "holes": 0.811}, "that hybrid with spin–orbit coupling": {"electrons": -0.603, "holes": 0.815}}, "calculated_alignment": "staggered (type II)", "layers": [{"material": "Sr₀.₅Pb₀.₅ZrO₃", "is_an_ordered_model_of_an_alloy": true, "strains_along_the_cell_vectors_in_the_plane_percent": [0.29, 0.29], "principal_strains_in_the_plane_percent": [0.29, 0.29], "strain_along_the_growth_percent": -0.27, "mean_bonds_A": {"Zr–O": 2.106}, "mean_B_O_B_angles_degrees": {"in the plane": 157.1, "across the plane": 156.2}, "electronic_permittivity_r2scan": 5.02, "share_of_exact_exchange": 0.199, "orbitals_of_the_edges_r2scan": {"valence": {"O 2p": 0.771, "Pb 6s": 0.22}, "conduction": {"O 2s": 0.008, "O 2p": 0.017, "Zr 4d": 0.911, "Pb 6p": 0.062}}, "gap_eV": {"r²SCAN": 3.454, "HSE06": 4.199, "dielectric-dependent hybrid": 4.518, "that hybrid with spin–orbit coupling": 4.336}, "structure_before_relaxing_A": {"symbols": ["O", "O", "O", "O", "O", "O", "O", "O", "O", "O", "O", "O", "Zr", "Zr", "Zr", "Zr", "Sr", "Pb", "Sr", "Pb"], "cell": [[5.846, 0.0, 0.0], [0.0, 5.846, 0.0], [0.0, 0.0, 8.228609]], "positions": [[1.31535, 1.60765, -0.205726], [4.23835, 1.31535, 0.205726], [1.60765, 4.53065, -0.205726], [4.53065, 4.23835, 0.205726], [0.292284, 0.0, 2.057152], [2.630716, 2.923, 2.057152], [1.31535, 1.60765, 4.320031], [4.23835, 1.31535, 3.908578], [1.60765, 4.53065, 4.320031], [4.53065, 4.23835, 3.908578], [-0.292284, 0.0, 6.171457], [3.215284, 2.923, 6.171457], [0.0, 0.0, 0.0], [2.923, 2.923, 0.0], [0.0, 0.0, 4.114305], [2.923, 2.923, 4.114305], [2.923, 0.0, 2.057152], [0.0, 2.923, 2.057152], [2.923, 0.0, 6.171457], [0.0, 2.923, 6.171457]]}, "structure_after_relaxing_A": {"symbols": ["O", "O", "O", "O", "O", "O", "O", "O", "O", "O", "O", "O", "Zr", "Zr", "Zr", "Zr", "Sr", "Pb", "Sr", "Pb"], "cell": [[5.846, 0.0, 0.0], [0.0, 5.846, 0.0], [0.0, 0.0, 8.220714]], "positions": [[1.296814, 1.628161, 7.863808], [4.173703, 1.253324, 0.285437], [1.672297, 4.592676, 7.935277], [4.549186, 4.217839, 0.356905], [0.43064, 0.073942, 2.055178], [2.501022, 2.99326, 2.055178], [1.296814, 1.628161, 4.467262], [4.173703, 1.253324, 3.82492], [1.672297, 4.592676, 4.395794], [4.549186, 4.217839, 3.753451], [5.41536, -0.073942, 6.165535], [3.344978, 2.85274, 6.165535], [-0.0, -0.0, 0.0], [2.923, 2.923, 0.0], [-0.0, -0.0, 4.110357], [2.923, 2.923, 4.110357], [2.951376, -0.151056, 2.055178], [-0.061197, 2.841324, 2.055178], [2.894624, 0.151056, 6.165535], [0.061197, 3.004676, 6.165535]]}}, {"material": "BaSn₀.₅Ti₀.₅O₃", "is_an_ordered_model_of_an_alloy": true, "strains_along_the_cell_vectors_in_the_plane_percent": [1.76, 1.76], "principal_strains_in_the_plane_percent": [1.76, 1.76], "strain_along_the_growth_percent": -1.18, "mean_bonds_A": {"Sn–O": 2.095, "Ti–O": 1.999}, "mean_B_O_B_angles_degrees": {"in the plane": 180.0, "across the plane": 180.0}, "electronic_permittivity_r2scan": 4.91, "share_of_exact_exchange": 0.204, "orbitals_of_the_edges_r2scan": {"valence": {"O 2p": 0.999}, "conduction": {"O 2s": 0.145, "O 2p": 0.055, "Sn 5s": 0.283, "Ti 3d": 0.51}}, "gap_eV": {"r²SCAN": 3.208, "HSE06": 4.235, "dielectric-dependent hybrid": 4.549, "that hybrid with spin–orbit coupling": 4.548}, "structure_before_relaxing_A": {"symbols": ["O", "O", "O", "O", "O", "O", "O", "O", "O", "O", "O", "O", "Sn", "Ti", "Ti", "Sn", "Ba", "Ba", "Ba", "Ba"], "cell": [[5.846, 0.0, 0.0], [0.0, 5.846, 0.0], [0.0, 0.0, 8.040482]], "positions": [[1.31535, 1.60765, -0.201004], [4.23835, 1.31535, 0.201004], [1.60765, 4.53065, -0.201004], [4.53065, 4.23835, 0.201004], [0.292312, 0.0, 2.010121], [2.630688, 2.923, 2.010121], [1.31535, 1.60765, 4.221245], [4.23835, 1.31535, 3.819238], [1.60765, 4.53065, 4.221245], [4.53065, 4.23835, 3.819238], [-0.292312, 0.0, 6.030362], [3.215312, 2.923, 6.030362], [0.0, 0.0, 0.0], [2.923, 2.923, 0.0], [0.0, 0.0, 4.020241], [2.923, 2.923, 4.020241], [2.923, 0.0, 2.010121], [0.0, 2.923, 2.010121], [2.923, 0.0, 6.030362], [0.0, 2.923, 6.030362]]}, "structure_after_relaxing_A": {"symbols": ["O", "O", "O", "O", "O", "O", "O", "O", "O", "O", "O", "O", "Sn", "Ti", "Ti", "Sn", "Ba", "Ba", "Ba", "Ba"], "cell": [[5.846, 0.0, 0.0], [0.0, 5.846, 0.0], [-0.000116, 0.0, 8.029062]], "positions": [[1.493888, 1.494225, 8.028994], [4.351836, 1.494034, 0.000237], [1.494047, 4.351966, 8.028825], [4.351996, 4.351775, 6.8e-05], [0.000187, 2e-06, 2.05841], [2.922755, 2.923002, 1.956121], [1.428778, 1.428966, 4.014768], [4.416946, 1.428775, 4.014463], [1.428938, 4.417225, 4.014599], [4.417106, 4.417034, 4.014294], [5.845697, -2e-06, 5.970651], [2.923129, 2.922998, 6.072941], [-0.0, -0.0, -0.0], [2.923, 2.923, 0.0], [-5.8e-05, -0.0, 4.014531], [2.922942, 2.923, 4.014531], [2.922979, 3.6e-05, 2.007277], [-3.7e-05, 2.923036, 2.007254], [2.922905, -3.6e-05, 6.021785], [-7.9e-05, 2.922964, 6.021808]]}}], "superlattice": {"thicknesses_A": {"BaSn₀.₅Ti₀.₅O₃": 22.1, "Sr₀.₅Pb₀.₅ZrO₃": 26.7}, "atoms_held": [1, 3, 6, 8, 11, 14, 17, 20, 23, 26, 29, 31, 34, 36, 39, 42, 45, 48, 51, 53, 56, 59, 63, 66, 70, 73, 76, 79, 82, 85, 89, 92, 95, 98, 102, 105, 108, 111, 115, 118], "structure_before_relaxing_A": {"symbols": ["O", "O", "O", "O", "O", "O", "O", "O", "O", "O", "O", "O", "O", "O", "O", "O", "O", "O", "O", "O", "O", "O", "O", "O", "O", "O", "O", "O", "O", "O", "O", "O", "O", "Sn", "Sn", "Sn", "Ti", "Ti", "Ti", "Ti", "Ti", "Sn", "Sn", "Sn", "Ba", "Ba", "Ba", "Ba", "Ba", "Ba", "Ba", "Ba", "Ba", "Ba", "Ba", "O", "O", "O", "O", "O", "O", "O", "O", "O", "O", "O", "O", "O", "O", "O", "O", "O", "O", "O", "O", "O", "O", "O", "O", "O", "O", "O", "O", "O", "O", "O", "O", "O", "O", "O", "O", "O", "O", "O", "Zr", "Zr", "Zr", "Zr", "Zr", "Zr", "Zr", "Zr", "Zr", "Zr", "Zr", "Zr", "Zr", "Sr", "Sr", "Sr", "Pb", "Pb", "Pb", "Sr", "Sr", "Sr", "Sr", "Pb", "Pb", "Pb"], "cell": [[5.846, 0.0, 0.0], [0.0, 5.846, 0.0], [-0.000319, 0.0, 48.797241]], "positions": [[1.493685, 1.494225, 48.797173], [1.493888, 1.494225, 8.028994], [1.493772, 1.494225, 16.058056], [4.35172, 1.494034, 8.029299], [4.351604, 1.494034, 16.058361], [1.493844, 4.351966, 48.797004], [1.494047, 4.351966, 8.028825], [1.493931, 4.351966, 16.057887], [4.35188, 4.351775, 8.02913], [4.351764, 4.351775, 16.058192], [0.000187, 2e-06, 2.05841], [7.1e-05, 2e-06, 10.087472], [-4.5e-05, 2e-06, 18.116534], [2.922755, 2.923002, 1.956121], [2.922639, 2.923002, 9.985183], [2.922523, 2.923002, 18.014245], [1.428778, 1.428966, 4.014768], [1.428662, 1.428966, 12.04383], [1.428546, 1.428966, 20.072892], [4.416946, 1.428775, 4.014463], [4.41683, 1.428775, 12.043525], [4.416714, 1.428775, 20.072587], [1.428938, 4.417225, 4.014599], [1.428822, 4.417225, 12.043661], [1.428706, 4.417225, 20.072723], [4.417106, 4.417034, 4.014294], [4.41699, 4.417034, 12.043356], [4.416874, 4.417034, 20.072418], [5.845697, 5.845998, 5.970651], [5.845581, 5.845998, 13.999713], [2.923129, 2.922998, 6.072941], [2.923013, 2.922998, 14.102003], [2.922897, 2.922998, 22.131065], [0.0, -0.0, 0.0], [5.845884, -0.0, 8.029062], [5.845768, -0.0, 16.058124], [2.922884, 2.923, 8.029062], [2.922768, 2.923, 16.058124], [5.845942, -0.0, 4.014531], [5.845826, -0.0, 12.043593], [5.84571, -0.0, 20.072655], [2.922942, 2.923, 4.014531], [2.922826, 2.923, 12.043593], [2.92271, 2.923, 20.072655], [2.922979, 3.6e-05, 2.007277], [2.922863, 3.6e-05, 10.036339], [2.922747, 3.6e-05, 18.065401], [5.845963, 2.923036, 2.007254], [5.845847, 2.923036, 10.036316], [5.845731, 2.923036, 18.065378], [2.922905, 5.845964, 6.021785], [2.922789, 5.845964, 14.050847], [5.845921, 2.922964, 6.021808], [5.845805, 2.922964, 14.05087], [5.845689, 2.922964, 22.079932], [1.296495, 1.628161, 23.778193], [1.296495, 1.628161, 31.998907], [1.296495, 1.628161, 40.219621], [4.173384, 1.253324, 24.420536], [4.173384, 1.253324, 32.64125], [4.173384, 1.253324, 40.861964], [4.173703, 1.253324, 0.285437], [1.671978, 4.592676, 23.849662], [1.671978, 4.592676, 32.070376], [1.671978, 4.592676, 40.29109], [4.548867, 4.217839, 24.492004], [4.548867, 4.217839, 32.712718], [4.548867, 4.217839, 40.933432], [4.549186, 4.217839, 0.356905], [0.430321, 0.073942, 26.190277], [0.430321, 0.073942, 34.410991], [0.430321, 0.073942, 42.631705], [2.500703, 2.99326, 26.190277], [2.500703, 2.99326, 34.410991], [2.500703, 2.99326, 42.631705], [1.296495, 1.628161, 28.602361], [1.296495, 1.628161, 36.823075], [1.296495, 1.628161, 45.043789], [4.173384, 1.253324, 27.960019], [4.173384, 1.253324, 36.180733], [4.173384, 1.253324, 44.401447], [1.671978, 4.592676, 28.530893], [1.671978, 4.592676, 36.751607], [1.671978, 4.592676, 44.972321], [4.548867, 4.217839, 27.88855], [4.548867, 4.217839, 36.109264], [4.548867, 4.217839, 44.329978], [5.415041, 5.772058, 22.07992], [5.415041, 5.772058, 30.300634], [5.415041, 5.772058, 38.521348], [5.415041, 5.772058, 46.742062], [3.344659, 2.85274, 30.300634], [3.344659, 2.85274, 38.521348], [3.344659, 2.85274, 46.742062], [5.845681, -0.0, 24.135099], [5.845681, -0.0, 32.355813], [5.845681, -0.0, 40.576527], [2.922681, 2.923, 24.135099], [2.922681, 2.923, 32.355813], [2.922681, 2.923, 40.576527], [2.923, 2.923, 0.0], [5.845681, -0.0, 28.245456], [5.845681, -0.0, 36.46617], [5.845681, -0.0, 44.686884], [2.922681, 2.923, 28.245456], [2.922681, 2.923, 36.46617], [2.922681, 2.923, 44.686884], [2.951057, 5.694944, 26.190277], [2.951057, 5.694944, 34.410991], [2.951057, 5.694944, 42.631705], [5.784484, 2.841324, 26.190277], [5.784484, 2.841324, 34.410991], [5.784484, 2.841324, 42.631705], [2.894305, 0.151056, 22.07992], [2.894305, 0.151056, 30.300634], [2.894305, 0.151056, 38.521348], [2.894305, 0.151056, 46.742062], [0.060878, 3.004676, 30.300634], [0.060878, 3.004676, 38.521348], [0.060878, 3.004676, 46.742062]]}, "structure_after_relaxing_A": {"symbols": ["O", "O", "O", "O", "O", "O", "O", "O", "O", "O", "O", "O", "O", "O", "O", "O", "O", "O", "O", "O", "O", "O", "O", "O", "O", "O", "O", "O", "O", "O", "O", "O", "O", "Sn", "Sn", "Sn", "Ti", "Ti", "Ti", "Ti", "Ti", "Sn", "Sn", "Sn", "Ba", "Ba", "Ba", "Ba", "Ba", "Ba", "Ba", "Ba", "Ba", "Ba", "Ba", "O", "O", "O", "O", "O", "O", "O", "O", "O", "O", "O", "O", "O", "O", "O", "O", "O", "O", "O", "O", "O", "O", "O", "O", "O", "O", "O", "O", "O", "O", "O", "O", "O", "O", "O", "O", "O", "O", "O", "Zr", "Zr", "Zr", "Zr", "Zr", "Zr", "Zr", "Zr", "Zr", "Zr", "Zr", "Zr", "Zr", "Sr", "Sr", "Sr", "Pb", "Pb", "Pb", "Sr", "Sr", "Sr", "Sr", "Pb", "Pb", "Pb"], "cell": [[5.846, 0.0, 0.0], [0.0, 5.846, 0.0], [-0.000319, 0.0, 48.797241]], "positions": [[1.445647, 1.449382, 48.594734], [1.493888, 1.494225, 8.028994], [1.494345, 1.499284, 16.043915], [4.35172, 1.494034, 8.029299], [4.352027, 1.496319, 16.066072], [1.491471, 4.446734, 48.605002], [1.494047, 4.351966, 8.028825], [1.497583, 4.349778, 16.040639], [4.35188, 4.351775, 8.02913], [4.351846, 4.349643, 16.063371], [0.096057, 0.011655, 2.068912], [7.1e-05, 2e-06, 10.087472], [0.044222, -0.010472, 18.104838], [2.812775, 2.915619, 2.027162], [2.922639, 2.923002, 9.985183], [2.889154, 2.92439, 18.011673], [1.424231, 1.420379, 4.073258], [1.428662, 1.428966, 12.04383], [1.458027, 1.401173, 20.138943], [4.415438, 1.431414, 4.001174], [4.41683, 1.428775, 12.043525], [4.436624, 1.427671, 20.000783], [1.417814, 4.417203, 4.06502], [1.428822, 4.417225, 12.043661], [1.454055, 4.426578, 20.158501], [4.41156, 4.415356, 3.996002], [4.41699, 4.417034, 12.043356], [4.404866, 4.440925, 20.034604], [5.824112, 5.843769, 5.982201], [5.845581, 5.845998, 13.999713], [2.933925, 2.924127, 6.087421], [2.923013, 2.922998, 14.102003], [3.082358, 2.836095, 22.064972], [-0.015419, 0.017454, -0.035734], [5.845884, 0.0, 8.029062], [5.843937, 0.001508, 16.057333], [2.922884, 2.923, 8.029062], [2.913264, 2.925331, 16.046944], [5.877816, 0.001248, 4.018689], [5.845826, 0.0, 12.043593], [5.805412, 0.024191, 20.08465], [2.921792, 2.921491, 4.046518], [2.922826, 2.923, 12.043593], [2.925807, 2.932184, 20.055452], [2.934776, -0.003944, 2.052068], [2.922863, 3.6e-05, 10.036339], [2.909302, 0.001881, 18.058615], [5.835576, 2.920644, 2.047553], [5.845847, 2.923036, 10.036316], [5.846592, 2.932163, 18.05049], [2.933563, 5.845174, 6.034423], [2.922789, 5.845964, 14.050847], [5.841557, 2.923383, 6.034406], [5.845805, 2.922964, 14.05087], [5.865478, 2.96295, 22.022463], [1.296019, 1.618719, 24.013238], [1.296495, 1.628161, 31.998907], [1.313068, 1.59891, 40.230706], [4.161487, 1.200226, 24.286249], [4.173384, 1.253324, 32.64125], [4.153591, 1.234009, 40.838235], [4.344288, 1.401608, 0.076021], [1.705412, 4.597077, 23.863586], [1.671978, 4.592676, 32.070376], [1.636511, 4.557604, 40.256264], [4.603785, 4.163789, 24.327551], [4.548867, 4.217839, 32.712718], [4.533719, 4.22405, 40.896286], [4.429586, 4.356979, 0.112494], [0.36739, -0.205267, 26.193529], [0.430321, 0.073942, 34.410991], [0.397588, -0.144058, 42.618906], [2.587736, 3.073488, 26.191922], [2.500703, 2.99326, 34.410991], [2.558487, 3.037478, 42.615002], [1.313159, 1.591671, 28.54867], [1.296495, 1.628161, 36.823075], [1.31575, 1.603622, 44.960734], [4.137056, 1.21112, 27.975137], [4.173384, 1.253324, 36.180733], [4.142342, 1.197247, 44.452286], [1.629925, 4.544202, 28.56899], [1.671978, 4.592676, 36.751607], [1.68884, 4.591599, 44.93359], [4.553653, 4.197576, 27.959736], [4.548867, 4.217839, 36.109264], [4.600126, 4.163017, 44.406245], [5.672241, 5.853014, 22.012972], [5.412057, 5.721983, 30.302721], [5.415041, 5.772058, 38.521348], [5.511392, 5.67077, 46.721005], [3.348181, 2.846475, 30.305569], [3.344659, 2.85274, 38.521348], [3.283453, 2.919846, 46.705736], [5.87802, 0.018579, 24.125182], [5.845681, 0.0, 32.355813], [5.829843, 0.037854, 40.5549], [2.915007, 2.904699, 24.1433], [2.922681, 2.923, 32.355813], [2.920977, 2.928545, 40.559844], [2.928959, 2.925316, -0.059482], [5.821708, 0.044061, 28.259611], [5.845681, 0.0, 36.46617], [5.859093, 0.059813, 44.666834], [2.932445, 2.929511, 28.259305], [2.922681, 2.923, 36.46617], [2.892968, 2.913974, 44.661191], [2.929204, 5.730222, 26.144275], [2.951057, 5.694944, 34.410991], [2.936028, 5.712728, 42.630604], [5.848637, 3.114646, 26.182684], [5.784484, 2.841324, 34.410991], [5.801896, 3.100625, 42.625131], [2.925298, 0.045312, 21.976608], [2.884971, 0.154294, 30.294443], [2.894305, 0.151056, 38.521348], [2.912294, 0.087432, 46.748831], [0.06043, 3.092881, 30.282015], [0.060878, 3.004676, 38.521348], [-0.080996, 3.17703, 46.734862]]}}, "run_times": ["r²SCAN relaxation of a strained layer in the DFT code, 4 runs (20 atoms): 62 to 98 s each on 16 vCPUs (Intel Xeon).", "r²SCAN bands and permittivity of a strained layer in the DFT code, 2 runs (20 atoms): 122 to 126 s each on 16 vCPUs (Intel Xeon).", "r²SCAN, HSE06, dielectric-dependent hybrid and spin–orbit levels of a strained layer in the DFT code, 2 runs (20 atoms): 189 to 228 s each on 16 vCPUs (AMD EPYC, Intel Xeon).", "r²SCAN relaxation of the superlattice (120 atoms): 644 s on 16 vCPUs (Intel Xeon)."]}